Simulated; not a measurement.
{"formula": "SrPuH2Cl8", "space_group": "C2/m", "property": "band gap", "method": {"name": "HSE06, without phonons or spin–orbit coupling", "program": "dft", "known_error": "We have no test on such magnets, and in our tests on four magnetic dioxides of actinides HSE06 missed the measured gap by 0.3 eV on average."}, "notes": ["The least direct gap is taken within one spin.", "Spin–orbit coupling, which is left out, splits a partly filled f shell, and may change this gap markedly.", "Coordinates of k are in the reciprocal axes of the conventional cell.", "The remaining notes are on the crystal's structure and ground state.", "A partly filled 5f shell has several states in r²SCAN, and a calculation can end in one that is up to 0.1 eV per atom above the lowest, with another gap and another ranking of the magnetic orders.", "r²SCAN puts the filled 5f levels of plutonium too high and the empty ones too low, so the real gap may be much wider than r²SCAN's, as it was by 1.5 to 2 eV in our tests of three dioxides.", "r²SCAN+rVV10 can choose the wrong magnetic order, or give one to a crystal that really has none."], "caution": "The crystal's structure or ground state is in some doubt; see the notes after the results.", "values": {"band_gap_eV": 2.64, "gap_type": "indirect, but nearly direct", "valence_top_at": "Γ", "conduction_bottom_at": "zone-boundary point k = (1, 0, −0.5)", "least_direct_gap_eV": 2.65, "least_direct_gap_at": "zone-boundary point k = (0, 0, 0.5)", "band_gap_with_spin_orbit_eV": null}, "structure": {"cell": {"a": 10.466, "b": 7.406, "c": 8.364, "beta": 93.69}, "sites": [["Sr", "2a", 0, 0, 0], ["Pu", "2c", 0, 0, 0.5], ["H", "4i", 0.2706, 0, 0.793], ["Cl", "4i", 0.2448, 0, 0.5477], ["Cl", "4i", 0.2835, 0, 0.9531], ["Cl", "8j", 0.0007, 0.2393, 0.7317]], "relaxed_in": "r²SCAN+rVV10", "starting_structure": "a calculated one from the Alexandria database"}, "ground_state": {"method": "r²SCAN+rVV10", "program": "dft", "energy_above_hull_meV_per_atom": 55, "band_gap_eV": 1.19, "band_gap_with_spin_orbit_eV": 1.17, "magnetic_order": "ferromagnetic", "kind_of_order_is_decided_in_this_method": false}, "notes_on_the_results": {"notes": ["Both edges belong to the majority spin.", "HSE06 with spin–orbit coupling isn't set up here for magnets. The change that the coupling makes in r²SCAN+rVV10 would leave a gap of 2.62 eV, but what it does to this partly filled shell there needn't hold in HSE06.", "The remaining notes are on the crystal's structure and ground state.", "The crystal's relaxation moved far from the starting structure.", "The crystal's relaxation began in space group P-1 with 12 atoms in the primitive cell, and ended within 0.03 Å of the higher symmetry of space group C2/m.", "The ground state's moments on plutonium are the spins alone, without the orbital moments that spin–orbit coupling brings. The real moments on plutonium, and their order, may be quite different, or they may vanish.", "The magnetic order is undecided, since the lowest states are too close to rank with confidence.", "The gap depends on the order: in r²SCAN+rVV10 and on the same k-points, another state, with opposed spins and no net moment, has a gap that is 0.05 eV wider."]}, "run_times": {"this_property": ["HSE06 single point with band energies (12 atoms, 24 k-points, bands at 5 k-points, spin-polarised): 7.0 min on 16 vCPUs (AMD EPYC).", "PBEsol+U single point, 2 runs (12 atoms, 8 k-points, spin-polarised): 17 to 27 s each on 4 vCPUs (Intel Xeon).", "PBEsol+U search for the lowest filling of the orbitals (12 atoms, 8 k-points, spin-polarised, light settings): 38 s on 4 vCPUs (Intel Xeon).", "HSE06 single point with band energies, with its SCF unconverged, 2 runs (12 atoms, 24 k-points, bands at 5 k-points, spin-polarised): 68 s to 2.1 min each on 16 vCPUs.", "Together these used 2.8 vCPU-hours."]}}